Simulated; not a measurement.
{"molecule": "MnBr(CO)4", "what": "The cross section and rate for the ionisation of bromotetracarbonylmanganese by electrons, with its polarisability, in the gas", "formula": "C4BrMnO4", "ligands": {"CO": "carbonyl"}, "about": "Each species is calculated as one molecule in vacuum, in its lowest form found. Molecules are chosen to fill series, and some have never been made.", "series": ["The ions of MBr(CO)4, in the gas", "The ions of Mn(CO)4X, in the gas", "The ions of MnBr(CO)ₙ, in the gas"], "method": {"structure": "The lowest form found of the neutral, a singlet, from starts that the learned potential OrbMol-v2 proposed. It was relaxed in ωB97X-D3(BJ), in PySCF.", "cross_section": "The binary-encounter-Bethe (BEB) model of Kim and Rudd (Phys. Rev. A 50, 3954), a formula with no fitted constant, on the binding and kinetic energies of Hartree–Fock orbitals from PySCF 2.15.1. Those are in def2-TZVP. The level with the largest share (55%) of the orbital that ωB97X-D3(BJ)'s ion lacks is moved to ωB97M-V's vertical ionisation energy, as is any that lies above that, and the others keep Hartree–Fock's energies, which are often too deep. The rates depend strongly on those levels, so they're rougher than the peak. It's the total over all the ions that a collision gives, but leaves out excitation followed by autoionisation. Orbitals of like energies are listed together. Atoms beyond Ne have that basis uncontracted, and SBKJC core potentials, after Huo and Kim (Chem. Phys. Lett. 319, 576). Ionisation from those cores is left out.", "on_G₀W₀'s_levels": "The same sum, on ωB97X-D3(BJ)'s orbitals in that basis, with their binding energies from PySCF's G₀W₀ (density-fitted, by analytic continuation), and with no level moved. Each estimates a band of the photoelectron spectrum, without spin–orbit coupling, though beyond about 20 eV a real band often breaks up into satellites. Levels that DFT puts deeper than 40 eV only keep DFT's energies, and are marked so. A level's make-up is Löwdin's, in the free atoms' orbitals.", "dipole_and_polarisability": "ωB97M-V without its VV10 term, in PySCF, with all electrons in x2c-TZVPPall and diffuse functions. The polarisability is the electronic part alone, from the dipole in small static fields."}, "checks_against_measurements": ["On 1 measured peak cross section of a transition metal's compound, BEB on Hartree–Fock's levels is off by 0.30 Å² (2.0%), but that is too few to judge. BEB on G₀W₀'s levels is off by 9.7%.", "The rates, and the cross sections away from the peak, aren't checked.", "On 23 measured first photoelectron bands of transition metals' compounds (mostly closed shells), G₀W₀ is off by a mean of 0.25 eV (2.6%) and at most 0.7 eV, which passes the limit of 5% that was set beforehand. Their deeper levels aren't checked.", "On 16 measured polarisabilities (of hydrides, halides, three metallocenes and OsO4), ωB97M-V is off by a mean of 0.31 Å³ (3.6%), which passes the limit of 6% that was set beforehand, as do its trends. It had no case like this one, so this counts as unchecked."], "doubts": ["Some of these results are doubtful; see the notes after them."], "vertical_ionisation_energy_eV": {"ωB97M-V": 8.84, "PBE0-D3(BJ)": 8.79, "r²SCAN-D4": 8.87, "B2GP-PLYP-D3(BJ)": 9.6}, "Hartree–Fock_orbitals_[binding_eV,kinetic_eV,electrons]": [[10.0, 38.1, 2, "moved to the ionisation energy"], [10.5, 19.4, 2], [10.6, 57.5, 2], [11.9, 131.2, 2], [12.6, 93.1, 2], [12.7, 117.0, 2], [17.4, 55.9, 6], [18.1, 54.2, 8], [18.7, 51.9, 8], [20.1, 52.5, 2], [22.6, 71.4, 6], [23.5, 58.3, 2], [26.6, 14.1, 2], [42.0, 78.0, 8], [68.1, 93.1, 6], [105.8, 50.9, 2], [310.3, 436.1, 8], [563.0, 794.4, 8]], "BEB_cross_section_Å²": {"10 eV": 0.185, "12 eV": 0.857, "15 eV": 2.21, "20 eV": 4.52, "30 eV": 9.5, "50 eV": 14.4, "70 eV": 16.0, "100 eV": 16.4, "200 eV": 14.1, "500 eV": 8.86, "1000 eV": 5.54}, "its_peak": {"eV": 92, "Å²": 16.4}, "BEB_rate_coefficient_for_Maxwellian_electrons_m³_per_s": {"kT = 2 eV": {"value": 4.2e-16, "with_the_methods'_highest_and_lowest_ionisation_energies": [3.3e-16, 4.3e-16]}, "kT = 3 eV": {"value": 3e-15, "with_the_methods'_highest_and_lowest_ionisation_energies": [2.6e-15, 3.1e-15]}, "kT = 5 eV": {"value": 1.8e-14, "with_the_methods'_highest_and_lowest_ionisation_energies": [1.7e-14, 1.9e-14]}, "kT = 10 eV": {"value": 9.8e-14, "with_the_methods'_highest_and_lowest_ionisation_energies": [9.3e-14, 9.8e-14]}}, "on_G₀W₀'s_levels": {"G₀W₀_levels_[binding_eV,kinetic_eV,electrons,make-up]": [[8.9, 63.9, 2, "67% Br 4p, 27% Mn 3d"], [9.1, 96.3, 2, "50% Mn 3d, 22% Br 4p"], [9.2, 126.9, 2, "77% Mn 3d"], [10.2, 19.8, 2, "92% Br 4p"], [10.3, 86.8, 2, "49% Mn 3d, 27% Br 4p"], [11.1, 58.3, 2, "60% Br 4p, 31% Mn 3d"], [15.1, 54.0, 2, "34% C 2s, 31% O 2p"], [15.2, 64.3, 2, "30% O 2p, 28% C 2s"], [15.4, 65.4, 2, "28% C 2s, 24% O 2p"], [16.4, 55.4, 6, "67% O 2p, 29% C 2p"], [16.8, 53.3, 10, "60% O 2p, 32% C 2p"], [17.4, 57.4, 2, "49% O 2p, 22% C 2p"], [19.5, 71.6, 6, "54% O 2p, 20% O 2s"], [20.1, 55.0, 2, "31% C 2s, 26% O 2p"], [23.0, 14.2, 2, "91% Br 4s"], [35.6, 79.2, 8, "57% O 2s"], [59.2, 93.0, 6, "98% Mn 3p", "DFT's"], [91.8, 50.7, 2, "95% Mn 3s", "DFT's"], [283.7, 435.3, 8, "99% C 1s", "DFT's"], [526.0, 793.7, 8, "100% O 1s", "DFT's"]], "BEB_cross_section_Å²": {"10 eV": 0.234, "12 eV": 1.18, "15 eV": 2.71, "20 eV": 5.98, "30 eV": 11.9, "50 eV": 17.4, "70 eV": 19.1, "100 eV": 19.4, "200 eV": 16.5, "500 eV": 10.3, "1000 eV": 6.41}, "its_peak": {"eV": 89, "Å²": 19.5}, "BEB_rate_coefficient_for_Maxwellian_electrons_m³_per_s": {"kT = 2 eV": 5.5e-16, "kT = 3 eV": 3.9e-15, "kT = 5 eV": 2.4e-14, "kT = 10 eV": 1.2e-13}, "agreement": "Its first level, at 8.90 eV, is 1% above ωB97M-V's vertical ionisation energy without its spin–orbit shift. Its peak is 18% above that on Hartree–Fock's levels, and its rate at kT = 3 eV is 30% above theirs."}, "in_ωB97M-V": {"dipole_moment_D": 2.51, "mean_polarisability_Å³": 16.4}, "atoms_in_ωB97X-D3(BJ)_Å": "Mn 0.000 0.000 0.000; Br -1.775 -0.521 -1.465; C 1.122 -0.914 -1.213; O 1.787 -1.463 -1.944; C 1.155 1.394 0.136; O 1.862 2.283 0.192; C -1.290 0.865 1.075; O -2.068 1.379 1.712; C 0.760 -0.816 1.433; O 1.214 -1.355 2.325", "notes_on_the_results": {"doubts": ["The double hybrid lies 0.74 eV outside the other functionals' range for the vertical ionisation energy. Either side may be wrong, as where one determinant describes a species badly."]}, "run_times": ["ωB97X-D3(BJ) relaxations of a neutral species, with its vibrations, and its single points in four functionals and with spin–orbit coupling, and its ions at that structure, its Hartree–Fock orbitals and its dipole in small fields, in PySCF (10 atoms): 2,155 s on 8 vCPUs (AMD EPYC).", "ωB97X-D3(BJ) single points of a neutral and its cation, with the neutral's Hartree–Fock orbitals and G0W0 levels, in PySCF (10 atoms): 288 s on 8 vCPUs (AMD EPYC)."]}